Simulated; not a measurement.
{"formula": "AgSnO(AsO4)", "space_group": "C2/c", "property": "point defect", "of": {"defect": "F on O's site", "site": ["O", "4e", 0, 0.0788, 0.25]}, "method": {"name": "r²SCAN supercell at one k-point, searched from several starting structures in PBEsol, corrected for its size, and set against HSE06's band edges", "program": "VASP 6.6.1, with our DFT code for the band edges and the permittivity, and pydefect 0.10.1 for the correction"}, "notes": ["Charges from +1 to −1 were calculated, in a supercell of 80 atoms whose images lie 10.4 Å apart. There, at one mean-value k-point, away from Γ, VASP relaxed twelve defect structures with PBEsol, and then, with r²SCAN, the best at each charge that the defect held. A relaxation stops, often at its first step in the second functional, once it is predicted to gain under 4 meV more in the first or 8 meV in the second, and that gain is counted. One that runs out of steps may have up to 50 meV left. The size correction (after Kumagai and Oba) uses a static permittivity of 9.2 to 11.6 by axis. Of three sites it is on the one that is lowest at a charge of +1, by 0.76 and 0.89 eV in PBEsol. Its other charges were started only there, and on another site its levels may differ.", "Only the nearest neighbours are listed, so longer bonds may be left out.", "The remaining notes are on the crystal's structure and ground state.", "r²SCAN puts Cu's and Ag's filled d levels too high, so such a compound's gap is typically 0.8 to 1.5 eV too narrow, and can close."], "caution": "Some of these results are doubtful; see the notes after them.", "structure": {"cell": {"a": 6.998, "b": 9.05, "c": 7.32, "beta": 114.95}, "sites": [["Ag", "4e", 0, 0.3321, 0.25], ["Sn", "4a", 0, 0, 0], ["As", "4e", 0, 0.6819, 0.25], ["O", "4e", 0, 0.0788, 0.25], ["O", "8f", 0.1032, 0.2114, 0.6235], ["O", "8f", 0.1838, 0.4315, 0.9159]], "relaxed_in": "r²SCAN", "starting_structure": "a calculated one from the Alexandria database"}, "values": {"host_band_gap_eV": 2.3, "stable_charges": [1, 0], "transition_levels": [{"charges": "+1/0", "above_valence_band_eV": 2.25, "below_conduction_band_eV": 0.04, "kind": "shallow donor"}], "formation_energy_with_fermi_level_at_valence_band_top_eV": {"+1": -1.04, "0": 1.21}, "formation_energy_with_fermi_level_in_mid_gap_eV": 0.11, "growth_for_these_energies": {"chemical_potentials_from_elements_at_0_K_eV": {"F": -2.54, "O": -1.05}, "in_equilibrium_with": ["elemental Ag", "solid SnO₂ from the Materials Project", "solid SnAs₂O₇ (structure by analogy)", "solid Ag₃AsO₄ (structure by analogy)", "solid Ag₂F from the Materials Project"]}}, "ground_state": {"method": "r²SCAN", "program": "our DFT code", "energy_above_hull_meV_per_atom": 2, "magnetic_order": "none"}, "notes_on_the_results": {"notes": ["Aligned by the mean electrostatic potential, HSE06's valence-band top lies 0.92 eV below r²SCAN's, and its conduction-band bottom 0.35 eV above r²SCAN's, whose gap is 1.02 eV with the supercell's settings. These values leave out spin–orbit coupling, which narrows the ground state's gap by 0.05 eV. Unless it is said below, a deep level stays put while those edges move, so its depth changes by that edge's shift.", "The level (+1/0) is shallow: no deeper state of its electron was found by a search that began in PBEsol, and a hydrogen-like model with a calculated band mass of 0.32 free-electron masses binds it by roughly 0.043 eV.", "At a charge of +1, it has 2 Sn at 2.08 Å and 1 Ag at 2.49 Å, where O had 2 Sn at 1.96 Å and 1 Ag at 2.29 Å.", "By these energies the crystal can't form from O₂ at 1000 K and 1 bar (−1.10 eV for O), so, of the growths that its competing phases allow, the one that needs the least of that gas is taken, whether or not it is the best. These energies put the crystal 2 meV per atom above its competing phases of other formulas, which is within the functional's error, so it is taken as level with them, which narrows the chemical potentials' range or fixes them.", "At a charge of −1 the extra electrons spread widely from each of the search's usual starting structures that settled in PBEsol, whose conduction band lies too low. So four distorted starting structures were relaxed again at a k-point where that band lies 1.02 eV higher. None gave a settled structure with those electrons localised in the gap. A DX centre isn't ruled out.", "With the Fermi level less than 1.04 eV above the valence-band top its energy is below zero, so it would form until it had pushed the Fermi level back."], "on_the_method": {"known_error": "Twenty donors' levels were 0.15 eV from measured ones on average, but the seven deeper than 0.1 eV were 0.4 off and the worst 1.4; formation energies were 0.5 eV off for Schottky and Frenkel pairs, nearly all in halides, and a like calculation of neutral oxygen vacancies was 0.8 eV off."}}, "run_times": {"this_property": ["Our DFT code, r²SCAN single point (16 atoms, 45 k-points): 6 s on 4 vCPUs (AMD EPYC).", "Our DFT code, HSE06 single point with band energies (16 atoms, 84 k-points, bands at 2 k-points): 1.9 min on 16 vCPUs (AMD EPYC).", "Our DFT code, r²SCAN single point with band energies (16 atoms, 100 k-points, bands at 4 k-points): 13 s on 4 vCPUs (AMD EPYC).", "Our DFT code, r²SCAN DFPT Γ-point phonons, permittivity and Born charges with their ground state (16 atoms, 120 k-points, further k-points of its own for the field's response): 1.8 min on 16 vCPUs (AMD EPYC).", "pydefect, finite-size charge corrections, 12 runs: 2 to 3 s each on 4 vCPUs (AMD EPYC), summing to 25 s.", "Its runs, timed or not, include those on the perfect crystal, and any on an element, but not those behind its hull of competing phases."]}}